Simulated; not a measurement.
{"step": "Si–H → bare Si + H on a nearby anion", "site": "a dangling bond on Si, backed by three Si", "place": "0.6 Å into the Si from interface 1, the upper (001) face of Si under HfSiO₄", "stack": "HfSiO₄ on Si(001)", "series": ["the step X–H → bare X + H on a nearby anion (X is the site's own atom), at the dangling bonds in a stack of HfSiO₄ on Si(001)"], "model": "The clean cell has 234 atoms and is 10.9 × 10.9 Å in the plane. It repeats 17 Å of Si and 16 Å of amorphous HfSiO₄, with no vacuum. The cell is a periodic stack of 17 Å of Si(001), at its own r²SCAN lattice in the plane, and 16 Å of amorphous HfSiO₄, of about 5.5 g/cm³. The channel's two faces have 24 Si–O and 4 Si–H bonds, and 2 Si–Si between their own atoms. The film has just enough oxygen to close every shell. The learned potentials NEP89 and PET-MAD melted the film and cooled it over about 160 ps, with restraints that kept the faces' chosen bonds, the layers and a small dipole, and kept it from crystallising. It was chosen from several such quenches for a clean gap and a weak field in the channel, in r²SCAN. r²SCAN made and undid 24 defects in it, to let it settle, and relaxed its atoms and its period. A real interface has many local structures, and this is only one model.", "method": "Plane-wave PAW DFT in our DFT code, with waves that fade out about a cutoff of 510 eV and end at 561, the one k-point (¼, ¼, ¼) and 0.01 eV of Gaussian smearing. A model of springs sketched routes for this step, with its possible partners and the sides from which they meet. A learned potential followed those, and proposed 4 routes. The meta-GGA r²SCAN took a single point at each one's top, and relaxed the ends of each, with all atoms free in a fixed lattice. It ran a climbing-image nudged elastic band of five inner images on 2 of them, and the one with about the lowest top is given, with a preference for the named bonds and for low ends. The screened hybrid HSE06 then relaxed that route's ends and band again. The values in the double range-separated hybrid HISS are single points on HSE06's structures. The values in the GGA RPBE are single points on r²SCAN's structures. The periodic images of each stage's fitted dipole are removed by this study's own model of layered dielectrics. Every functional's start, top and end were solved with a search for lower electronic states. This is one step at one site of one model, and another mechanism can be lower. The energies have no vibrations, tunnelling or temperature.", "known_errors": "Against 10 measured activation energies of H₂'s reaction with dangling bonds and of the H's loss, with zero-point terms, HSE06 was 0.35 eV off on average (16% of their size). That missed our marks, but beat predicting no change between like cases. The others' mean misses were: HISS 0.36 eV (17%), r²SCAN 0.39 eV (18%). At the Si and Ge of a channel, its barriers counted from H₂ in the gas were on average 0.33 eV too low (21%), and its energies to free an H atom 0.48 eV too high (18%). Some of the measured barriers count from H₂ dissolved in the oxide, which could move that first error by 0.1 eV (6%) either way. Those are all in Si, SiGe, SiC or SiO₂, and no other material's, passivant's or step's energy was checked. In 162 cases drawn at random, a wider search from another seed found a top over 0.1 eV lower in r²SCAN for 11, by up to 1.05 eV (65% of its barrier). In 124 cases, VASP's r²SCAN barrier on the same structures differed by 0.01 eV on average (0.9%).", "notes": ["In r²SCAN the end lies under 0.03 eV below the top, and so is hardly a minimum."], "conventions": "The reaction energy is the end's less the start's. Each is this route's own local minimum, with the reactants or the products side by side, and their lowest form can lie well under it. Atoms keep their numbers in the clean stack, but for added ones and the site's own H, which follow those, and z runs across the layers. Each near atom is given in one periodic image, so a bond may cross the cell's edge. An IAO charge is an atom's charge in our DFT code's intrinsic atomic orbitals.", "bonds_in_HSE06": {"broken": ["Si103–H235"], "formed": ["O209–H235"]}, "barrier_eV": {"HSE06": 1.93, "HISS": 2.15, "r²SCAN": 1.9, "RPBE": 1.74}, "reverse_barrier_eV": {"HSE06": 0.1, "HISS": 0.13, "r²SCAN": 0.04, "RPBE": 0.03}, "reaction_energy_eV": {"HSE06": 1.84, "HISS": 2.02, "r²SCAN": 1.86, "RPBE": 1.71}, "agreement_of_the_functionals": {"spread_of_the_barrier": "0.41 eV, or 21% of HSE06's barrier", "all_give_the_reaction_energy_one_sign": true}, "paths": {"HSE06": {"distance_along_it_angstrom": [0.0, 0.43, 0.95, 1.44, 1.95, 2.42, 2.94], "uncorrected_energy_eV": [0.0, 0.02, 0.13, 0.42, 1.12, 1.96, 1.89], "lengths_angstrom": {"Si103–H235": [1.48, 1.48, 1.48, 1.49, 1.56, 1.95, 2.32], "O209–H235": [3.18, 3.06, 2.69, 2.27, 1.78, 1.19, 1.02]}}, "r²SCAN": {"distance_along_it_angstrom": [0.0, 0.44, 0.94, 1.5, 1.96, 2.45, 2.82], "uncorrected_energy_eV": [0.0, 0.02, 0.12, 0.46, 1.11, 1.93, 1.91], "lengths_angstrom": {"Si103–H235": [1.48, 1.48, 1.48, 1.49, 1.57, 2.0, 2.26], "O209–H235": [3.17, 3.06, 2.7, 2.22, 1.77, 1.16, 1.04]}}}, "hydrogen's_vibrations_in_r²SCAN": {"moving_atoms_with_all_others_held": ["H235"], "harmonic_modes_per_cm": {"start": [582, 617, 2190], "top": ["578i", 894, 1253], "end": [757, 1046, 2268]}, "zero_point_energy_to_add_eV": {"barrier": {"H": -0.077, "D": -0.054}, "reverse_barrier": {"H": -0.119, "D": -0.084}, "reaction_energy": {"H": 0.042, "D": 0.03}}}, "rates": {"about": "Estimates as (kT/h) exp(−barrier/kT), with any zero-point term above, and with no entropy or tunnelling. They are for atoms that already lie as at that end, so the supply of a reactant isn't in them. A barrier under 0.15 eV has none, nor has a path with no top between its ends, or an end that is held or that lies over a dip. The isotope ratio is from the harmonic partition functions of the modes above. An error of 0.1 eV is a factor of 18 at 125 °C, and of 6 at 400 °C.", "forward at 125 °C": {"log10_per_second": {"HSE06": -10.5, "HISS": -13.3, "r²SCAN": -10.2, "RPBE": -8.1}, "spread_in_decades": 5.2, "rate_over_that_with_D_for_every_moving_H": 2.2}, "forward at 400 °C": {"log10_per_second": {"HSE06": -0.7, "HISS": -2.4, "r²SCAN": -0.5, "RPBE": 0.7}, "spread_in_decades": 3.1, "rate_over_that_with_D_for_every_moving_H": 1.8}}, "electrons_in_HSE06": {"gap of Si, eV": 1.13, "start": {"iao_charges": {"H235": -0.05, "Si103": 0.06, "O209": -0.83}}, "top": {"iao_charges": {"H235": 0.24, "Si103": -0.27, "O209": -0.8}, "localised orbitals over the valence edge of Si": [{"eV": -0.35, "spin": "both", "filling": 1.0, "largest_shares": {"Si103": 0.17, "H235": 0.09, "Si92": 0.05, "Si104": 0.05}}]}, "end": {"iao_charges": {"H235": 0.35, "Si103": -0.36, "O209": -0.78}, "localised orbitals over the valence edge of Si": [{"eV": 0.05, "spin": "both", "filling": 1.0, "largest_shares": {"Si103": 0.28, "H235": 0.07, "Si92": 0.06, "Si104": 0.05}}]}}, "ends_in_HSE06": {"start": [{"atom": "H235", "bonds_angstrom": {"Si103": 1.483}}, {"atom": "Si103", "bonds_angstrom": {"H235": 1.483, "Si92": 2.338, "Si93": 2.343, "Si104": 2.385}, "bond_angles_degrees": [106.1, 106.2, 106.3, 111.8, 111.8, 113.9]}, {"atom": "O209", "bonds_angstrom": {"Si127": 1.635, "Hf196": 1.944}, "bond_angles_degrees": [124.5]}], "end": [{"atom": "H235", "bonds_angstrom": {"O209": 1.017}}, {"atom": "Si103", "bonds_angstrom": {"Si92": 2.346, "Si104": 2.378, "Si93": 2.384}, "bond_angles_degrees": [98.4, 102.2, 105.2]}, {"atom": "O209", "bonds_angstrom": {"H235": 1.017, "Si127": 1.702, "Hf196": 2.191}, "bond_angles_degrees": [110.0, 111.6, 128.1]}]}, "near_atoms_in_HSE06_angstrom": {"start": {"H235": [0.46, -1.37, -0.5], "O209": [-0.64, 0.85, 1.49], "Si103": [0.84, -1.01, -1.89], "Si127": [-1.27, -0.51, 2.14], "O135": [-0.45, -1.83, 1.68], "O115": [2.85, 0.64, -0.09], "O111": [-2.72, 1.32, -0.31], "Si104": [2.54, 0.65, -1.7], "O105": [-0.95, 2.76, -1.07], "Hf196": [-1.59, 2.53, 1.3], "Si92": [-0.93, -0.01, -3.05], "Si100": [-2.05, 1.64, -1.77], "O203": [-2.84, -0.63, 1.72], "O174": [-1.17, -0.29, 3.72], "O202": [2.27, -0.66, 3.08], "O133": [0.41, 3.65, 1.89], "Si93": [1.82, -2.82, -3.02], "O192": [-3.52, 2.33, 1.74], "Si87": [0.38, 1.36, -4.45], "O147": [-1.62, 2.88, 3.47], "O226": [0.95, 2.36, 4.03], "Hf193": [-0.66, 1.31, 4.75], "Si88": [3.07, -1.49, -4.55]}, "top, those over 0.1 Å from the start": {"H235": [0.0, 0.0, 0.0], "O209": [-0.48, 0.57, 0.93], "Si103": [0.68, -0.86, -1.61], "Si127": [-1.17, -0.62, 1.89], "O135": [-0.37, -1.99, 1.64], "Hf196": [-1.54, 2.43, 1.25], "O203": [-2.74, -0.73, 1.56], "O174": [-1.04, 0.01, 3.34], "O133": [0.47, 3.52, 1.83], "Si93": [1.69, -2.68, -2.84], "Si88": [2.97, -1.46, -4.48]}, "end, those over 0.1 Å from the start": {"H235": [-0.05, 0.22, 0.22], "O209": [-0.49, 0.61, 1.06], "Si103": [0.7, -0.97, -1.62], "Si127": [-1.22, -0.63, 1.97], "O135": [-0.4, -1.97, 1.65], "O203": [-2.78, -0.69, 1.6], "O174": [-1.07, -0.05, 3.43], "O133": [0.44, 3.54, 1.84], "Si93": [1.73, -2.7, -2.9]}}, "other_routes_in_r²SCAN": ["Its end relaxed to the start's bonds, or most of the way.", "Its top lies 0.15 eV over the given one's."], "run_times": ["r²SCAN relaxation in our DFT code (234 atoms): 97 s on 16 vCPUs (AMD EPYC).", "r²SCAN single point with a search for lower states in our DFT code, 4 runs (234 atoms): 191 to 1,456 s each on 16 vCPUs (AMD EPYC, Intel Xeon).", "sketches of the reaction's routes from a model of springs: 4 s on 2 vCPUs (AMD EPYC).", "searches for saddles and their ends with a learned potential, and not DFT (234 atoms): 28 s on one shared H100.", "r²SCAN single point in our DFT code, 4 runs (234 atoms): 43 to 181 s each on 16 vCPUs (AMD EPYC, Intel Xeon).", "r²SCAN relaxation of a reaction's end in our DFT code, 8 runs (234 atoms): 90 to 457 s each on 16 vCPUs (AMD EPYC, AMD EPYC 9755, Intel Xeon).", "r²SCAN elastic band in our DFT code, 2 runs (234 atoms): 825 to 828 s each on 16 vCPUs (AMD EPYC, Intel Xeon).", "HSE06 relaxation in our DFT code (234 atoms): 419 s on 16 vCPUs (AMD EPYC).", "HSE06 single point with a search for lower states in our DFT code (234 atoms): 46 s on one H200.", "HSE06 relaxation of a reaction's end in our DFT code, 2 runs (234 atoms): 356 to 665 s each on 16 vCPUs (AMD EPYC, Intel Xeon).", "HSE06 elastic band in our DFT code (234 atoms): 3,969 s on 32 vCPUs (Intel Xeon).", "HSE06 single point with a search for lower states in our DFT code, 3 runs (234 atoms): 999 to 1,308 s each on 32 vCPUs (AMD EPYC).", "HISS single point with a search for lower states in our DFT code, 3 runs (234 atoms): 959 to 2,077 s each on 32 vCPUs (AMD EPYC, Intel Xeon).", "HISS single point with a search for lower states in our DFT code (234 atoms): 94 s on one H100.", "RPBE single point with a search for lower states in our DFT code, 4 runs (234 atoms): 123 to 368 s each on 16 vCPUs (AMD EPYC, Intel Xeon).", "r²SCAN displacements of hydrogen in our DFT code, 3 runs (234 atoms): 326 to 607 s each on 16 vCPUs (AMD EPYC 9755, Intel Xeon, Intel Xeon 6975P-C)."]}